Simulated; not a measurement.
{"formula": "Sc2RhGa2", "space_group": "C2/m", "property": "electric field gradients and quadrupole couplings", "method": {"name": "r²SCAN", "program": "dft", "known_error": "In our tests on 74 crystals, 83 quadrupole couplings of various elements lay typically 10% from the measured ones, and within 25% four times in five, though small ones can be far off."}, "notes": ["The gradients are for atoms at rest. Vzz is the tensor's principal value of largest size. A coupling is the size of eQVzz/h, for the isotope's tabulated quadrupole moment Q (Stone, IAEA, INDC(NDS)-0833, 2021). A site's number counts its element's sites in the structure's order."], "caution": "Some of these results are doubtful; see the notes after them.", "values": {"sites": {"Sc1": {"Vzz_1e21_V_per_m2": 2.05, "asymmetry": 0.86, "isotope": "45Sc", "quadrupole_coupling_size_MHz": 10.9, "highest_NQR_line_MHz": 2.16}, "Sc2": {"Vzz_1e21_V_per_m2": -0.8, "asymmetry": 0.29, "isotope": "45Sc", "quadrupole_coupling_size_MHz": 4.25, "highest_NQR_line_MHz": 0.904}, "Rh": {"Vzz_1e21_V_per_m2": -7.87, "asymmetry": 0.45}, "Ga1": {"Vzz_1e21_V_per_m2": 3.84, "asymmetry": 0.8, "Vzz_axis": "at 74° to its shortest bond (to Rh)", "isotope": "69Ga", "quadrupole_coupling_size_MHz": 15.9, "highest_NQR_line_MHz": 8.75}, "Ga2": {"Vzz_1e21_V_per_m2": -4.17, "asymmetry": 0.92, "Vzz_axis": "towards a neighbouring Rh", "isotope": "69Ga", "quadrupole_coupling_size_MHz": 17.2, "highest_NQR_line_MHz": 9.77}}}, "structure": {"cell": {"a": 10.345, "b": 3.837, "c": 10.185, "beta": 115.12}, "sites": [["Sc", "4i", 0.003, 0, 0.3251], ["Sc", "4i", 0.189, 0, 0.1225], ["Rh", "4i", 0.2896, 0, 0.668], ["Ga", "4i", 0.3603, 0, 0.449], ["Ga", "4i", 0.467, 0, 0.1074]], "relaxed_in": "r²SCAN", "starting_structure": "a calculated one from the Alexandria database"}, "ground_state": {"method": "r²SCAN", "program": "dft", "energy_above_hull_meV_per_atom": 63, "magnetic_order": "none"}, "notes_on_the_results": {"notes": ["By Löwdin's projections, Ga1's p orbital along the axis of Vzz holds 0.78 electrons, and the two across it 0.85 each on average; Ga2's p orbital along the axis of Vzz holds 0.98 electrons, and the two across it 0.87 each on average. These counts move charge from anions to cations, so they compare only between sites with like neighbours, and to about 0.03 electron. In our tests an imbalance of under 0.2 electron followed the gradient poorly.", "At Sc1, Sc2 and Rh, a coarser mesh of k-points may change the gradient by up to a quarter, or by 0.04 × 10²¹ V/m² where it is small.", "Where the asymmetry is near 1, Vzz's sign and axis say little.", "The remaining notes are on the crystal's structure and ground state.", "Started from a learned potential's guess instead, DFT relaxes the crystal into another form, with space group C2/m and 18.33 Å³ per atom, which is 3 meV per atom lower."]}, "run_times": {"this_property": ["r²SCAN single point with electric field gradients, 2 runs (10 atoms): 24 s (1,080 k-points) and 41 s (2,304 k-points) on 16 vCPUs (AMD EPYC).", "r²SCAN single point (10 atoms, 540 k-points): 20 s on 16 vCPUs (AMD EPYC).", "Together these used 23 vCPU-minutes."]}}